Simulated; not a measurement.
{"formula": "CsRbSnSe3", "space_group": "C2/m", "property": "spin–orbit splittings at the band edges", "method": {"name": "r²SCAN with spin–orbit coupling", "program": "dft", "known_error": "In our tests on 11 semiconductors with no atom heavier than tellurium, r²SCAN's split-off energies were typically 5% under the measured ones (in Carrier and Wei, arXiv:cond-mat/0403409), while its gaps are usually too narrow, and its spin splittings have had only one test against measurement (Sakano et al., arXiv:1205.3005)."}, "notes": ["The bands, and so the gap, were made self-consistent with spin–orbit coupling, with no atom moved.", "The crystal has an inversion, which with time reversal keeps every level twofold, so no band's spins are split.", "Coordinates of k are in the reciprocal axes of the conventional cell.", "The remaining notes are on the crystal's structure and ground state.", "The gap in r²SCAN+rVV10 is typically 20 to 30% too narrow, by our tests."], "values": {"r²SCAN_gap_without_the_coupling_eV": 2.17, "r²SCAN_gap_with_the_coupling_eV": 2.11, "valence_top_at": "Γ", "conduction_bottom_at": "zone-boundary point k = (1, 0, −0.5)", "valence_spin_splitting_meV": 0, "valence_spin_splitting_coefficient_α_eV_Å": 0, "conduction_spin_splitting_meV": 0, "conduction_spin_splitting_coefficient_α_eV_Å": 0}, "structure": {"cell": {"a": 14.481, "b": 7.34, "c": 10.437, "beta": 125.83}, "sites": [["Cs", "4i", 0.1926, 0, 0.822], ["Rb", "4i", 0.4141, 0, 0.6332], ["Sn", "4i", 0.1264, 0, 0.1947], ["Se", "4g", 0, 0.262, 0], ["Se", "4i", 0.119, 0, 0.425], ["Se", "4i", 0.3144, 0, 0.2416]], "relaxed_in": "r²SCAN+rVV10", "starting_structure": "a calculated one, made by putting other elements into a structure from the Materials Project or the Crystallography Open Database and relaxing it with the learned potential PET-OMat"}, "ground_state": {"method": "r²SCAN+rVV10", "program": "dft", "energy_above_hull_meV_per_atom": 0, "magnetic_order": "none"}, "notes_on_the_results": {"notes": ["Without the coupling, neither edge is a threefold level that lies clear of the other bands, so no split-off energy is given."]}, "run_times": {"this_property": ["r²SCAN single point, 2 runs (12 atoms): 9 s (24 k-points) and 29 s (96 k-points) on 4 vCPUs (Intel Xeon).", "r²SCAN single point with band energies (12 atoms, 24 k-points, bands at 65 k-points): 14 s on 16 vCPUs (Intel Xeon).", "r²SCAN single point with band energies (12 atoms, 24 k-points, bands at 22 k-points): 15 s on 4 vCPUs (Intel Xeon).", "r²SCAN+SOC single point with band energies (12 atoms, 24 k-points, with a search for the band edges over many further k-points): 27 s on 16 vCPUs (Intel Xeon).", "Together these used 14 vCPU-minutes."]}}